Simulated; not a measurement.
{"formula": "Rb6InP3S14", "space_group": "C2/c", "property": "point defect", "of": {"defect": "N on S's site", "site": ["S", "8f", 0.1257, 0.3921, 0.239]}, "method": {"name": "r²SCAN+rVV10 supercell at one k-point, searched from several starting structures in PBEsol, corrected for its size, and set against HSE06's band edges", "program": "VASP 6.6.1, with our DFT code for the band edges and the permittivity, and pydefect 0.10.1 for the correction", "known_error": "Twenty-four acceptors' levels were 0.26 eV from measured ones on average, and mostly too deep; formation energies were 0.5 eV off for Schottky and Frenkel pairs, nearly all in halides, and a like calculation of neutral oxygen vacancies was 0.8 eV off."}, "notes": ["N₂ is taken as no richer than at 1000 K and 1 bar, and all else is at 0 K.", "The remaining notes are on the crystal's structure and ground state.", "The gap in r²SCAN+rVV10 is typically 20 to 30% too narrow, by our tests."], "caution": "Some of these results are doubtful; see the notes after them.", "values": {"host_band_gap_eV": 3.06, "stable_charges": [1, 0, -1], "transition_levels": [{"charges": "+1/0", "above_valence_band_eV": 0.37, "below_conduction_band_eV": 2.69}, {"charges": "0/-1", "above_valence_band_eV": 1.53, "below_conduction_band_eV": 1.53}], "formation_energy_with_fermi_level_at_valence_band_top_eV": {"+1": 1.69, "0": 2.06, "-1": 3.59}, "formation_energy_with_fermi_level_in_mid_gap_eV": 2.06, "growth_for_these_energies": {"favours_the_defect": "most", "chemical_potentials_from_elements_at_0_K_eV": {"N": -1.03, "S": -0.25}, "in_equilibrium_with": ["N₂ gas at 1000 K and 1 bar", "solid RbIn₃S₅ from the Materials Project", "solid Rb₃PS₄ from the Materials Project", "solid Rb₂InP₂S₇ (structure by analogy)"]}, "unpaired_electrons": {"+1": 0, "0": 1, "-1": 0}, "capture_of_a_carrier": {"charge_before": 0, "captures": "electron", "zero_phonon_line_eV": 1.53, "relaxation_energy_eV": 0.88, "mean_phonon_energy_meV": 60, "huang_rhys_factor": null, "classical_barrier_to_nonradiative_capture_eV": 0.12, "emission_peak_if_radiative_eV": 0.65, "emission_width_at_300_K_eV": 0.6}}, "structure": {"cell": {"a": 19.552, "b": 10.961, "c": 12.952, "beta": 107.24}, "sites": [["Rb", "8f", 0.0932, 0.118, 0.0877], ["Rb", "8f", 0.1171, 0.3183, 0.4891], ["Rb", "8f", 0.215, 0.1143, 0.852], ["In", "4e", 0, 0.632, 0.25], ["P", "4e", 0, 0.943, 0.25], ["P", "8f", 0.1938, 0.4678, 0.8294], ["S", "8f", 0.0435, 0.1756, 0.66], ["S", "8f", 0.0428, 0.4803, 0.1288], ["S", "8f", 0.075, 0.0473, 0.3519], ["S", "8f", 0.1257, 0.3921, 0.239], ["S", "8f", 0.1302, 0.3747, 0.9052], ["S", "8f", 0.2325, 0.3621, 0.7343], ["S", "8f", 0.233, 0.0707, 0.5667]], "relaxed_in": "r²SCAN+rVV10", "starting_structure": "a measured one from the Crystallography Open Database"}, "ground_state": {"method": "r²SCAN+rVV10", "program": "our DFT code", "energy_above_hull_meV_per_atom": 0, "magnetic_order": "none"}, "notes_on_the_results": {"notes": ["Charges from +1 to −1 were calculated, in a supercell of 48 atoms whose images lie 11.0 Å apart. There, at one mean-value k-point, away from Γ, VASP relaxed eleven defect structures with PBEsol, and then, with r²SCAN+rVV10, the best at each charge that the defect held. A relaxation stops, often at its first step in the second functional, once it is predicted to gain under 4 meV more in the first or 8 meV in the second, and that gain is counted. One that runs out of steps may have up to 50 meV left. The size correction (after Kumagai and Oba) uses a static permittivity of 6.1 to 8.3 by axis. Of three sites it is on the one that is lowest at a charge of −1, by 0.93 and 1.07 eV in PBEsol. Its other charges were started only there, and on another site its levels may differ. Of the seven sites that S has, only three were calculated.", "Aligned by the mean electrostatic potential, HSE06's valence-band top lies 0.42 eV below r²SCAN+rVV10's, and its conduction-band bottom 0.24 eV above r²SCAN+rVV10's, whose gap is 2.41 eV with the supercell's settings. Unless it is said below, a deep level stays put while those edges move, so its depth changes by that edge's shift.", "At a charge of −1, it has 1 P at 1.64 Å and 1 S at 1.71 Å, where S had 1 S at 2.06 Å and 1 P at 2.14 Å, and lies 0.3 Å off the site. At a charge of 0, with one unpaired electron and 83% of the atoms' spin on one N and one S, it has 1 S at 1.63 Å and 1 P at 1.70 Å, where S had 1 S at 2.06 Å and 1 P at 2.14 Å, and lies 0.5 Å off the site. At a charge of +1, it has 1 S at 1.59 Å and 1 P at 1.71 Å, where S had 1 S at 2.06 Å and 1 P at 2.14 Å, and lies 0.4 Å off the site, and 2 S atoms have moved 0.8 to 0.9 Å off their sites.", "At a charge of 0 the defect can capture an electron from the conduction-band bottom, which frees 1.53 eV. The atoms then move, by 5.2 amu^½ Å in mass-weighted distance, and give 0.88 eV to phonons, so the emission peaks at 0.65 eV. Of that relaxation, 0.22 eV is the correction for the cell's size, mostly for the ions' polarisation beyond it. The motion and its forces are only those within the cell. By the forces that set off that motion, the phonons' mean energy is 60 meV, and so the Huang–Rhys factor is 15. That makes the band 0.54 eV wide at half its height in the cold, and 0.60 eV at 300 K. The two states' parabolas cross 0.12 eV up, which is the classical barrier to capture without light. Any error in HSE06's gap passes into these energies. Stiff modes rule the phonons' mean energy, and far softer ones the atoms' motion, so that Huang–Rhys factor can't be trusted. The electron is taken from its band's edge, though by this method it first traps itself in this crystal, by 0.66 eV, which would lower the zero-phonon line by as much. In our tests in GaN, this method's emission peaks were 0.15 to 0.9 eV too low.", "The level (+1/0) lies inside r²SCAN's own valence band, and would leave the gap if it moved with that edge to HSE06's. By this method, the last hole at a charge of +1 is bound hardly more deeply, if at all, than one that traps itself in the perfect crystal, which gains 0.35 eV with its self-interaction avoided. So it may belong or pass to the host, and that charge may not be stable. Only the nearest neighbours are listed, so longer bonds may be left out. HSE06 often makes so wide a gap too narrow, by a few tenths of an eV or, in the widest, by over 2 eV, so levels may lie further from one edge or both than is given, and one just inside the true gap may be missed. The edges' error also passes into the formation energies of charged states, and of those with a shallow or localised carrier."]}, "run_times": {"this_property": ["Our DFT code, r²SCAN single point, 2 runs (48 atoms): 12 s (15 k-points) and 24 s (30 k-points) on 16 vCPUs (AMD EPYC).", "Our DFT code, r²SCAN single point with band energies, 4 runs (48 atoms): from 16 s (15 k-points, bands at 6 k-points) to 37 s (18 k-points, bands at 4 k-points) on 16 vCPUs, summing to 1.8 min.", "Our DFT code, HSE06 single point with band energies (48 atoms, 4 k-points, bands at 1 k-point): 5.2 min on 32 vCPUs (Intel Xeon).", "Our DFT code, r²SCAN DFPT Γ-point phonons, permittivity and Born charges with their ground state (48 atoms, 15 k-points, further k-points of its own for the field's response): 9.5 min on 16 vCPUs (Intel Xeon).", "pydefect, finite-size charge corrections, 12 runs: 2 to 3 s each on 4 vCPUs (AMD EPYC), summing to 34 s.", "Its runs, timed or not, include those on the perfect crystal, and any on an element, but not those behind its hull of competing phases."]}}